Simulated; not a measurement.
{"material": "amorphous Ge₃₆Te₃₉S₂₅", "nominal_atomic_percent": {"Ge": 36.0, "S": 25.0, "Te": 39.0}, "how_its_cells_were_made": "A learned potential (a NEP) cooled 6 melts of about 100 atoms (starting temperature 1200 K) at 0.7 K/ps, under 0.3 GPa, and another, PET-MAD, annealed them. VASP, in r²SCAN+rVV10 without spin, then relaxed each glass's atoms and volume at 0 K. The melts were cooled under a load, which was chosen to bring six trial glasses near their measured densities. So fast a quench leaves more disorder than a real glass has, and the composition may really crystallise or unmix.", "cell": "Number 6 of 6. One cell's values scatter about the glass's.", "atoms_in_the_cell": {"Ge": 36, "S": 25, "Te": 39}, "structure": {"method": "A learned potential's quench, last relaxed in r²SCAN+rVV10 by our DFT code.", "cubic_cell_side_angstrom": 14.526, "positions_angstrom": {"Ge": [[3.02, 0.65, 7.4], [2.19, 4.81, 2.43], [10.58, 2.73, 12.87], [12.08, 8.47, 1.71], [9.22, 5.17, 5.48], [8.27, 2.62, 2.42], [3.32, 6.97, 3.26], [6.88, 0.21, 8.01], [5.03, 12.55, 1.75], [0.32, 6.43, 1.88], [12.45, 11.72, 10.7], [14.45, 10.09, 7.91], [10.91, 4.0, 8.97], [1.46, 11.14, 10.96], [5.15, 3.28, 0.45], [9.87, 9.41, 11.16], [7.19, 3.99, 8.79], [6.33, 11.66, 12.98], [3.29, 3.68, 7.79], [0.12, 13.76, 12.52], [6.63, 0.08, 0.03], [13.02, 1.16, 0.16], [8.05, 12.34, 3.55], [0.9, 2.64, 4.94], [11.37, 6.86, 13.16], [8.16, 8.56, 12.7], [4.25, 10.42, 4.58], [4.72, 3.13, 11.45], [1.92, 9.15, 0.84], [3.5, 6.26, 13.58], [11.71, 2.34, 5.38], [5.29, 11.93, 6.3], [13.08, 10.22, 4.65], [2.54, 7.76, 9.67], [9.88, 8.95, 4.92], [7.58, 11.16, 9.09]], "S": [[12.68, 6.41, 2.42], [9.11, 6.96, 13.87], [1.34, 8.08, 3.11], [6.66, 10.36, 7.16], [13.17, 13.84, 10.82], [1.64, 11.3, 8.73], [9.1, 9.53, 9.06], [0.17, 1.36, 13.15], [13.47, 2.76, 3.92], [7.37, 13.57, 12.57], [11.38, 7.81, 11.01], [12.13, 8.88, 14.1], [0.8, 7.19, 14.4], [4.45, 11.77, 14.16], [2.88, 4.31, 0.35], [0.49, 10.38, 5.72], [11.98, 8.49, 5.55], [2.1, 13.18, 11.65], [13.98, 10.44, 11.7], [13.54, 10.0, 2.46], [8.43, 13.18, 8.86], [10.55, 11.44, 11.84], [4.35, 2.19, 6.45], [7.66, 10.25, 14.12], [2.3, 2.71, 3.17]], "Te": [[6.06, 5.15, 13.08], [5.73, 2.42, 2.97], [14.52, 7.7, 8.83], [11.73, 12.44, 4.53], [12.75, 0.96, 7.41], [4.47, 13.25, 8.47], [9.6, 8.8, 2.37], [10.34, 1.46, 8.73], [1.12, 0.13, 5.7], [9.45, 11.46, 5.76], [10.04, 0.79, 3.22], [8.11, 2.45, 14.34], [4.04, 8.0, 5.57], [4.96, 5.46, 8.77], [9.24, 5.01, 2.88], [11.01, 14.51, 13.43], [4.3, 1.24, 13.44], [14.11, 14.08, 1.93], [6.4, 13.87, 4.98], [2.08, 5.36, 10.87], [5.55, 10.71, 10.66], [8.21, 7.44, 6.17], [6.17, 7.46, 11.36], [12.19, 11.3, 8.2], [13.93, 12.16, 14.46], [7.53, 3.39, 6.25], [4.48, 7.96, 1.13], [2.65, 11.62, 2.99], [11.68, 4.88, 6.56], [2.32, 1.98, 9.54], [9.58, 13.44, 1.21], [12.89, 3.38, 10.6], [14.05, 5.39, 12.05], [12.12, 3.52, 0.43], [9.0, 5.55, 9.84], [1.24, 4.71, 6.51], [6.37, 10.31, 3.02], [6.97, 1.9, 10.37], [2.78, 9.23, 12.06]]}}, "density": {"method": "The volume that VASP's r²SCAN+rVV10 gave after the learned potential's quench.", "known_error": "It was about 4% under the measured density in 32 chalcogenide glasses and films.", "g_per_cm3": 4.55}, "thermal_conductivity": {"method": "Calculated by the harmonic theory of Allen and Feldman, in r²SCAN+rVV10 without spin, by our plane-wave PAW DFT code. That relaxed the cell's atoms again at its volume, to 0.003 eV/Å, and found its force constants by perturbation theory, at 300 eV and Γ. They were interpolated to 4×4×4 wavevectors, with the long-ranged forces of the Born charges. A mode's diffusivity sums its couplings to the others by the heat flux, and we gave that sum's delta function a Gaussian's standard deviation of 0.42 meV, which is four spacings of the lower half of the modes. The modes have Bose–Einstein statistics, and the structure is frozen at every temperature. Anharmonicity, the long free paths of sound waves, any electrons' heat and a film's interfaces are left out.", "known_error": "It usually reads low, and it failed its check on changes. For about 35 chalcogenide glasses and films at room temperature, it gave a median of about 0.75 of the measured value, and 0.6 to 1.15 for eight in ten. Most bulk selenides read about 0.7, as did Ge₂Sb₂Te₅, the best-measured film, while one laboratory's films and two Te-rich glasses mostly read high. It followed the changes among bulk Ge–Ga–Se glasses, but among like tellurides it did worse than assuming none. Other temperatures are unchecked, and many such glasses soften or crystallise below 600 K.", "at_300_k_w_per_m_k": 0.136, "along_x_y_and_z_at_300_k_w_per_m_k": [0.131, 0.129, 0.147], "by_temperature_w_per_m_k": {"100 K": 0.122, "150 K": 0.13, "200 K": 0.133, "250 K": 0.135, "300 K": 0.136, "400 K": 0.137, "500 K": 0.138, "600 K": 0.138}}, "dielectric_response": {"method": "Perturbation theory in r²SCAN+rVV10 by our DFT code, on one shifted k-point, with the ions' part from the harmonic modes at Γ. One soft mode can dominate that part in a cell.", "known_error": "These weren't checked against measurements, and defect levels in a quenched cell's gap can inflate them. In 99 chalcogenide cells the electronic constant was a median 6% above that of a method in VASP, and the static one 9%. In this cell, the program warned that the k-points may be too few for this response.", "electronic_dielectric_constant": 10.8, "static_dielectric_constant": 17.9, "mean_born_charges_e": {"Ge": 2.28, "S": -2.01, "Te": -0.82}}, "run_times": ["r²SCAN+rVV10 relaxation, perturbation theory with a field and Allen–Feldman sums in our DFT code (100 atoms): 744 s on 16 vCPUs (AMD EPYC)."]}